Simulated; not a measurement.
{"formula": "CaAl2Se4", "space_group": "P4/nbm", "property": "orbital make-up of the electronic states", "method": {"name": "r²SCAN+rVV10, with Löwdin's projections of the states", "program": "our DFT code", "known_error": "In our tests on 61 crystals, our DFT code and VASP agreed within 0.05 eV on a centre and 1 point on a share nine times in ten, but another choice of orbitals often changes a share by 10 to 60% of itself, and typically moves a centre by 0.1 eV, or by 0.3 for an early metal's d and 0.7 for a metal's p."}, "notes": ["Our DFT code projects the states on free atoms' orbitals, made orthogonal by Löwdin's method, and our own script averages over energy, so counts and shares are approximate.", "A shell's centre is the mean energy of the middle 80% of its filled states, over all its element's atoms, and its marks are the means around their 10% and 90% points. Its count includes its share of the bonds, so a formally empty shell has one too.", "Energies are from the valence-band top, and states are counted down to −17 eV. A shell may have gaps between its marks, so its centre is a mean and needn't be a level. Weight in a distant band can pull a mark far out, and the centre too.", "The shares of the highest filled and the lowest empty state are means over any states that are degenerate with them. Those within 0.3 eV can differ, since a flatter band nearby can outweigh that state.", "The empty d shell of Ca is projected on for the shares, and not for the counts.", "The d shell of Ca is wide enough to take in part of the neighbours' states, so its weight in the filled states can be too high.", "These states are calculated without spin–orbit coupling, which would split Se 4p.", "The remaining notes are on the crystal's structure and ground state.", "The gap in r²SCAN+rVV10 is typically 20 to 30% too narrow, by our tests."], "caution": "Some of these results are doubtful; see the notes after them.", "values": {"filled_shells": {"Al 3p": {"electrons_per_atom": 1.7, "centre_eV": null, "lower_mark_eV": null, "upper_mark_eV": -1.3}, "Se 4p": {"electrons_per_atom": 4.8, "centre_eV": -1.95, "lower_mark_eV": -4.5, "upper_mark_eV": -0.5}}, "shares_within_0.3_eV_of_the_valence_band_top_percent": {"Se 4p": 93, "Ca 3d": 3, "Al 3p": 2, "the rest": 2}, "shares_within_0.3_eV_of_the_conduction_band_bottom_percent": {"Ca 3d": 27, "Se 4p": 12, "Al 3p": 7, "the rest": 54}, "shares_of_the_highest_filled_state_percent": {"Se 4p": 95, "Ca 3d": 2, "the rest": 2}, "shares_of_the_lowest_empty_state_percent": {"Ca 3d": 28, "Se 4p": 12, "Al 3p": 4, "the rest": 56}}, "structure": {"origin_choice": 2, "cell": {"a": 7.495, "c": 6.185}, "sites": [["Ca", "2a", 0.25, 0.25, 0], ["Al", "2c", 0.75, 0.25, 0], ["Al", "2d", 0.75, 0.25, 0.5], ["Se", "8m", 0.0772, 0.9228, 0.247]], "relaxed_in": "r²SCAN+rVV10", "starting_structure": "a guess, made by putting other elements into a structure that a learned potential had relaxed, and scaling its cell"}, "ground_state": {"method": "r²SCAN+rVV10", "program": "our DFT code", "energy_above_hull_meV_per_atom": 8, "magnetic_order": "none"}, "notes_on_the_results": {"notes": ["Part of Al 3p lies far down, among the s bands, which pull its lower mark down to −12.5 eV, and can pull its centre too, which comes out at −5.83 eV, so neither is given as a value.", "The rest of the states lies in shells that aren't named, such as most elements' outer s, or in no orbital, as between the atoms. At the conduction-band bottom it is so large that the named shells are a poor description. Most metals' empty p shells aren't projected on, so their neighbours' counts and shares take in part of that weight.", "The remaining notes are on the crystal's structure and ground state.", "The crystal lies 8 meV per atom above another structure of this formula, one from OQMD in space group Fddd."]}, "run_times": {"this_property": ["Our DFT code, r²SCAN+rVV10 single point with density of states, 2 runs (14 atoms, 4×4×4 k-mesh, 576-point k-mesh for the density of states): 23 to 24 s each on 16 vCPUs (Intel Xeon).", "Of these, the runs added for the analysis of the shells (methods run: r²SCAN+rVV10) used 6.1 vCPU-minutes.", "Of these, the runs added for the analysis of the band edges (methods run: r²SCAN+rVV10) used 6.4 vCPU-minutes.", "A calculation may also rest on runs that weren't added for it."]}}